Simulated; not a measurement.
{"formula": "CePtAl4Ge2", "space_group": "R-3m", "property": "Bader charges", "method": {"name": "r²SCAN, with Bader's analysis of the density", "program": "our DFT code", "known_error": "In our tests on over 100 crystals, our DFT code's and VASP's mean charges of an element differed by 0.01 e in the median, and by about 0.3 e at most, in perchlorates, where our DFT code's match a calculation with all the electrons."}, "notes": ["Sites are numbered by element in the order of the structure's list, and are given only where an element's atoms differ by 0.05 e or more.", "A Bader charge is not an oxidation state: in a salt it's usually smaller, and in an alloy it also counts how the atoms share the space.", "Our own script averages the atoms' charges, and gives any maximum of the density on a bond between two like atoms of a non-metal or metalloid to those atoms.", "Electrons between the atoms, as in an electride, count as an atom's unless the density has a maximum there.", "The values leave out spin–orbit coupling.", "The remaining notes are on the crystal's structure and ground state.", "r²SCAN leaves the 4f electron of trivalent Ce at the Fermi level, which can make an insulator a metal. A partly filled 4f shell has several states in r²SCAN, and a calculation can end in one that is up to 0.1 eV per atom above the lowest.", "r²SCAN can give a metal moments that are too large, or that the real one lacks, and can choose the wrong order."], "caution": "The crystal's structure or ground state is in some doubt; see the notes after the results.", "structure": {"cell": {"a": 4.187, "c": 31.951}, "sites": [["Ce", "3a", 0, 0, 0], ["Pt", "3b", 0, 0, 0.5], ["Al", "6c", 0, 0, 0.1904], ["Al", "6c", 0, 0, 0.4211], ["Ge", "6c", 0, 0, 0.2749]], "relaxed_in": "r²SCAN", "starting_structure": "a calculated one from the Open Quantum Materials Database"}, "values": {"mean_charges_e": {"Ce": 1.49, "Pt": -4.45, "Al": 1.87, "Ge": -2.26}, "charges_of_unlike_sites_e": {"Al1": 1.95, "Al2": 1.79}, "mean_basin_volumes_Å3": {"Ce": 22.2, "Pt": 39.9, "Al": 8.0, "Ge": 33.8}}, "ground_state": {"method": "r²SCAN", "program": "our DFT code", "energy_above_hull_meV_per_atom": 0, "magnetic_order": "antiferromagnetic", "kind_of_order_is_decided_in_this_method": false}, "notes_on_the_results": {"notes": ["The remaining notes are on the crystal's structure and ground state.", "The magnetic order is undecided, since the lowest states are too close to rank with confidence."]}, "run_times": {"this_property": ["Our DFT code, r²SCAN single point with Bader charges (32 atoms, 400 k-points, spin-polarised): 2.0 h on 16 vCPUs (AMD EPYC)."]}}